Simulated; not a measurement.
{"material": "amorphous Si₀.₉Al₀.₁O₁.₉₅ on 4H-SiC", "family": "amorphous insulators on GaN and silicon carbide", "design": {"channel": "4H-SiC", "host": "Si", "guest": "Al", "share": 0.1, "nitrogen": 0}, "what": "band alignment of amorphous Si₀.₉Al₀.₁O₁.₉₅ on 4H-SiC(0001)", "method": "The line-up is the mean of 10 stacks in r²SCAN, and the insulator's edges are the median of 6 vibrating cells in dielectric-dependent PBE0. All were quenched with the learned potential PET-MAD. The channel's edges are HSE06's, with spin–orbit coupling. The code is our DFT code, but for the channel's lattice and spin–orbit shift and the permittivity, which are VASP's. The interfaces are abrupt, with no interlayer. A stack has a gap if r²SCAN gives it over 0.3 eV at its one k-point. The others are averaged in, and the barriers are unsound if they are the majority. The optical permittivity is from r²SCAN in VASP.", "check_against_measurements": {"summary": "Barriers for holes were compared with 18 photoemission values from three groups, mostly of simple oxides on GaN. A change of insulator within one group's values was 0.63 eV off, against 1.03 eV for predicting no change, but among the metal oxides alone it was hardly better than predicting no change. Barriers for electrons failed the same check (1.6 eV off, no better than no change), and oxynitrides, the interface's own dipole and the other properties are unchecked.", "properties": {"barrier for holes": {"bar": "missed, with an error in a change of 0.63 eV, where 0.5 was allowed and predicting no change gives 1.03", "least_change_taken_as_resolved": "0.65 eV"}}, "failed": {"barrier for electrons": "an error in a change of 1.63 eV, against a bar of 0.50 and 1.60 for predicting no change"}}, "known_limit": "Against 12 measured cases on GaN and SiC, ten of this method's conduction edges were within about 0.8 eV, as often high as low. MgO's was about 3 eV too low, and that of an oxide of Al and Ti 1.5 eV too high. So a change in the barrier for electrons between insulators was no better than predicting none.", "caveats": ["By our own rule, a cell is partly crystallised if its cations' strongest Bragg peak is over half a perfect crystal's. Glassy ones have 0.15 to 0.4 of it, and some lie between.", "The hybrid's gaps of these glasses can miss those of real films by about 2 eV either way. Silica's is 9.9 eV against a measured 8.9 (Afanas'ev and Stesmans, 2000), and MgO's barriers on GaN are 2.3 eV for holes and 0.1 for electrons, against a measured 1.2 and 2.8 (Supardan and colleagues, 2019)."], "against_photoemission": "This very pair wasn't compared. In the check's SiO₂ on 4H-SiC, the insulator's conduction edge over the channel's valence edge is 0.13 eV above one group's measured value, and the barrier for holes is 0.88 eV above one group's measured value. This design may miss by another amount.", "percent_of_stacks_with_a_gap": 100.0, "channel_gap_ev": 3.137, "values": {"electron_barrier_ev": 2.82, "hole_barrier_ev": 3.361, "insulator_gap_ev": 9.319, "density_g_cm3": 2.259, "optical_permittivity": 2.162}, "standard_errors_of_sampling": {"electron_barrier_ev": 0.237, "hole_barrier_ev": 0.241, "insulator_gap_ev": 0.157, "density_g_cm3": 0.031, "optical_permittivity": 0.019}, "partly_crystallised_but_counted_with_the_rest": {"stacks": "0 of 10", "cells_of_the_glass": "0 of 6"}, "definitions": "The barrier for holes is the channel's valence edge less the insulator's, and that for electrons is the insulator's conduction edge less the channel's. By our own rule, the glass's valence edge passes over one filled level for every 20 anions, which in oxides usually puts it 0.2 to 0.7 eV under the highest, and with nitrogen can put it further. Its conduction edge passes over up to as many empty levels that are spread over fewer than ten atoms.", "run_times": ["r²SCAN and HSE06 on the channel's crystal in our DFT code (8 atoms): 8 s on 16 vCPUs (Intel Xeon).", "melt, quench and vibrations of the glass with PET-MAD, 6 runs (118 atoms): 2,426 to 2,746 s each on 4 vCPUs (AMD EPYC).", "r²SCAN relaxation of the glass in our DFT code, 6 runs (118 atoms): 82 to 181 s each on 16 vCPUs (AMD EPYC, Intel Xeon).", "levels of the glass in our DFT code, once with HSE06 and twice with dielectric-dependent PBE0, 6 runs (118 atoms): 219 to 574 s each on 16 vCPUs (AMD EPYC, Intel Xeon).", "melt and quench of the insulator on the channel with PET-MAD, 10 runs (289 atoms): 1,073 to 1,762 s each on 16 vCPUs (AMD EPYC).", "r²SCAN relaxation of the stack in our DFT code, 10 runs (385 atoms): 147 to 280 s each on 16 vCPUs (AMD EPYC)."]}